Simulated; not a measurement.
{"formula": "CaAl9ZrO15(BO3)", "space_group": "P6_3/m", "property": "large polarons", "method": {"name": "r²SCAN, by Fröhlich's model and Feynman's solution of it, from the band masses, the Born charges and the vibrations at Γ", "program": "dft", "known_error": "In our tests on six simple semiconductors and halides, the electrons' coupling lay within 20% of the value that follows from measurements in five (listed by Devreese, arXiv:cond-mat/0004497) and was half of it in CuCl (whose measured phonon we took from memory), and holes, edges of d or f bands and compounds of Pb, Bi or Po weren't tested."}, "notes": ["Masses are in electron masses, at the polar phonons' energy from each band edge, and α is the Fröhlich coupling. The model leaves out short-range forces, which can trap a carrier whatever its α.", "The remaining notes are on the crystal's structure and ground state.", "The gap in r²SCAN is typically 20 to 30% too narrow, by our tests."], "values": {"electron_frohlich_coupling": 3.28, "electron_polaron_binding_meV": 274, "electron_polaron_mass_m_e": 2.6, "hole_frohlich_coupling": null, "hole_polaron_binding_meV": null, "hole_polaron_mass_m_e": null, "mean_longitudinal_polar_phonon_meV": 79}, "structure": {"cell": {"a": 8.723, "c": 8.463}, "sites": [["Ca", "2b", 0, 0, 0], ["Al", "6h", 0.005, 0.3371, 0.25], ["Al", "12i", 0.0182, 0.3614, 0.5782], ["Zr", "2c", "1/3", "2/3", 0.25], ["B", "2d", "2/3", "1/3", 0.25], ["O", "6h", 0.1098, 0.781, 0.25], ["O", "6h", 0.5525, 0.3987, 0.25], ["O", "12i", 0.1071, 0.8071, 0.5821], ["O", "12i", 0.118, 0.5229, 0.0927]], "relaxed_in": "r²SCAN", "starting_structure": "a calculated one from the Materials Project"}, "ground_state": {"method": "r²SCAN", "program": "dft", "energy_above_hull_meV_per_atom": 0, "magnetic_order": "none"}, "notes_on_the_results": {"notes": ["ε∞ is 3.25 and ε₀ is 12.5, and 1/ε∞ − 1/ε₀, as a mean over directions, is 0.227. The longitudinal polar modes that screen most lie between 31 and 107 meV. One mean stands for them only roughly.", "Electrons: the conductivity mass is 1.2, and α uses ⟨√m⟩² = 1.1. Summed over the polar modes, α is 3.28, and with a mean phonon of 80 meV the length √(ħ/2mω) is 6.6 Å. The polaron is bound by 274 meV, and its mass is 2.6. With the band's anisotropy, the coupling adds to the polaron's mass, to first order, as α = 3.64 would in a round band.", "Holes: the conductivity mass is 11, and α uses ⟨√m⟩² = 8.9. Summed over the polar modes, α is 9.75, and with a mean phonon of 77 meV the length √(ħ/2mω) is 2.4 Å. The polaron is bound by 993 meV, and its mass is 1500. With the band's anisotropy, the coupling adds to the polaron's mass, to first order, as α = 11.82 would in a round band. By direction and band, the masses run from about 2.1 to 24 or more, so one mass stands for them only roughly. The polaron's binding and mass are unsure, since so strongly coupled a carrier may well trap itself and hop, which a large polaron's model doesn't describe. Many carriers would lie further from the edge than the band was followed, so the conductivity mass and the polaron's mass are rough. None of these numbers for the holes counts as a value, since in some directions their band turns back short of the energy at which its mass is fitted, so that the fitted masses jump from one direction to the next.", "Each band within 0.12 eV of an edge is calculated out to 0.4 Å⁻¹ from it, and interpolated smoothly between the calculated directions. The conductivity mass is from the carriers' mean squared speed in those bands, by Boltzmann's weights. Their kT is set to two fifths of the phonons' energy, so that a parabolic band's current would be carried at that energy.", "For the coupling and the range of masses, a band is taken as a parabola in each direction, which understates α and the polaron's mass where it flattens further out. Where it doesn't reach the phonons' energy, the parabola is fitted where it comes nearest to that, and is rough. In the coupling, a split-off band counts by its Boltzmann factor at 300 K, or is left out if it's over 0.04 eV away and flat in some direction. A polaron's mass is the conductivity mass times the factor that Feynman's whole solution gives for the ellipsoid that best fits its band.", "The remaining notes are on the crystal's structure and ground state.", "The crystal's relaxation began in space group P6_3 with 60 atoms in the primitive cell, and ended within 0.03 Å of the higher symmetry of space group P6_3/m."]}, "run_times": {"this_property": ["r²SCAN DFPT Γ-point phonons, permittivity and Born charges with their ground state (60 atoms, 3×3×3 k-mesh, further k-points of its own for the field's response): 3.5 min on 16 vCPUs (Intel Xeon).", "r²SCAN single point with band energies, 2 runs (60 atoms, 3×3×3 k-mesh): 34 s (bands at 49 k-points) and 53 s (bands at 91 k-points) on 16 vCPUs (Intel Xeon).", "Together these used 78 vCPU-minutes."]}}